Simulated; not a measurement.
{"formula": "Pd2Zn", "space_group": "Pnma", "property": "vacancy", "of": {"defect": "Zn vacancy", "charge": 0}, "method": {"name": "r²SCAN supercell, relaxed in a fixed cell", "program": "dft", "known_error": "In 25 pure metals the vacancy's energy was 0.3 eV from the measured one on average and up to 1.1 eV off; no alloy or metallic compound was checked, and of magnetic compounds only two oxides, whose O vacancies were 0.3 and 0.9 eV too high."}, "notes": ["It is in a supercell of 48 atoms that repeats every 9.4 Å.", "In the compound the chemical potential of Zn is at most its element's, and wherever it is lower, the vacancy costs less by as much."], "caution": "The crystal's structure or ground state is in some doubt; see the notes after the results.", "values": {"formation_energy_with_its_atom_put_in_its_element_eV": 2.39, "the_same_with_no_atom_moved_eV": 2.48, "element_as": "hcp Zn (space group P6_3/mmc)", "change_of_net_moment_muB": 0.0}, "structure": {"cell": {"a": 5.349, "b": 4.151, "c": 7.742}, "sites": [["Pd", "4c", 0.0403, 0.25, 0.2233], ["Pd", "4c", 0.1717, 0.25, 0.5692], ["Zn", "4c", 0.1849, 0.25, 0.9006]], "relaxed_in": "r²SCAN", "starting_structure": "a calculated one from the Materials Project"}, "ground_state": {"method": "r²SCAN", "program": "dft", "energy_above_hull_meV_per_atom": 0, "magnetic_order": "none"}, "notes_on_the_results": {"notes": ["Relaxing moves the nearest atoms: 10 Pd by between 0.09 Å inwards and 0.06 Å outwards.", "A learned potential (PET-OMat) gave DFT its first guess, and found no other low minimum by pushing the atoms around this vacancy.", "The remaining notes are on the crystal's structure and ground state.", "Learned potentials relaxed some other structures of this formula and put them higher, and DFT didn't calculate them, so one may still be lower."]}, "run_times": {"this_property": ["The learned potential PET-OMat, relaxations of a supercell with a vacancy (47 atoms, 1 defect position): 17 s on 16 vCPUs (AMD EPYC).", "r²SCAN relaxation in a fixed cell, 2 runs (3×3×3 k-mesh, 4 steps): 41 s (48 atoms) and 57 s (47 atoms) on 16 vCPUs (Intel Xeon).", "r²SCAN single point, 5 runs: from 15 s (12 atoms, 864 k-points) to 3.7 min (47 atoms, 6×6×6 k-mesh) on 16 vCPUs (Intel Xeon), summing to 7.0 min.", "r²SCAN single point (12 atoms, 108 k-points): 19 s on 4 vCPUs (Intel Xeon).", "Together these used 2.4 vCPU-hours.", "Its runs, timed or not, include those on the perfect crystal, but not any shared ones behind its element's energy."]}}